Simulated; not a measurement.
{"formula": "Li2TlPdBr6", "space_group": "P-1", "property": "refractive index and optical absorption", "method": {"name": "r²SCAN+rVV10 by independent particles, moved to HSE06's gap, without excitons, local fields, phonons or spin–orbit coupling", "program": "dft", "known_error": "We have no test on magnets, and in our tests on 54 other crystals with direct gaps over 1.2 eV, it missed the refractive index measured below the gap by 3% on average."}, "notes": ["Spin–orbit coupling, which is left out, may change the gap and this spectrum.", "The onsets share the error of HSE06's gap. In our one test on a magnet of a 4d or 5d metal HSE06's gap was about 2 eV wider than the measured one, and in 44 magnetic insulators of 3d metals it missed by 0.7 eV on average.", "The remaining notes are on the crystal's structure and ground state.", "The ground state's two gaps alone don't show whether spin–orbit coupling has inverted the bands.", "Without a U, the gap in r²SCAN+rVV10 of a compound with moments on an open d shell can be several times too narrow.", "r²SCAN+rVV10 can choose the wrong magnetic order, or give one to a crystal that really has none."], "values": {"refractive_index_at_long_wavelengths": 2.4, "electronic_permittivity": 5.74, "refractive_index_at_589_nm": 3.0, "refractive_index_at_589_nm_by_polarisation": {"at 21° from a": 2.64, "at 34° from b": 2.86, "at 34° from c": 3.45}, "birefringence_at_long_wavelengths": 0.21, "birefringence_at_589_nm": 0.817, "abbe_number": null, "onset_of_direct_absorption_at_1_per_μm_eV": 1.28, "onset_above_band_gap_eV": 0.16, "onset_of_direct_absorption_at_10_per_μm_eV": 1.53, "direct_absorption_at_589_nm_per_μm": 8.1, "efficiency_of_an_ideal_solar_cell_0.5_μm_thick_by_direct_absorption_percent": 26.0}, "structure": {"cell": {"a": 6.516, "b": 6.577, "c": 8.234, "alpha": 90.23, "beta": 68.28, "gamma": 62.37}, "sites": [["Li", "2i", 0.3507, 0.8353, 0.4942], ["Tl", "1a", 0, 0, 0], ["Pd", "1g", 0, 0.5, 0.5], ["Br", "2i", 0.1351, 0.7461, 0.3081], ["Br", "2i", 0.194, 0.553, 0.6953], ["Br", "2i", 0.4517, 0.1095, 0.2901]], "relaxed_in": "r²SCAN+rVV10", "starting_structure": "a calculated one from the Alexandria database"}, "ground_state": {"method": "r²SCAN+rVV10", "program": "dft", "energy_above_hull_meV_per_atom": 61, "magnetic_order": "antiferromagnetic"}, "notes_on_the_results": {"notes": ["Every transition is moved up by 0.75 eV, which makes the least direct gap 1.27 eV, as in HSE06. The band gap in HSE06 is 1.11 eV, and without phonons nothing is absorbed between the two.", "The transition across r²SCAN+rVV10's least direct gap is weak: its Kane energy 2|p|²/m is 0.04 eV, as a mean over polarisations. No transition at that point up to 3.0 eV higher has a mean Kane energy of 1 eV.", "The polarisations' onsets lie close together: their spread, from where one reaches 1 per μm to where all do, is 0.05 eV.", "Up to 8 eV, the mean ε₂, smoothed, has peaks of 4.3 at 1.6 eV, 4.5 at 2.5 eV, 2.9 at 4.8 eV and 3.9 at 6.9 eV.", "Light of 589 nm lies above the direct gap, so the index there is the real part of a complex one, which we haven't tested and which can change fast with the wavelength. The mean index doesn't rise from 656 nm to 486, where it is 2.27 and 2.27, so it has no Abbe number.", "Sunlight (AM1.5G) offers 43.9 mA/cm² above the band gap of 1.11 eV, of which a film 500 nm thick on a mirror, with no reflection at its front, absorbs 34.7. With only the radiative loss of a perfect absorber with that gap, a film's efficiency would be 26.0%. That is as uncertain as the absorption near the edge.", "The shift exceeds the gap that it corrects, so the strength of the absorption near the edge is uncertain. Where that absorption is strong, the index is uncertain too, even at long wavelengths. In a magnet one shift for all transitions is crude, and those within an ion's own shell, which colour many such crystals, are missing. With Tl, spin–orbit coupling could lower the edge by as much as 1.2 eV. If p, d or f levels of Tl form a band edge, spin–orbit coupling mixes them, which can brighten a weak or forbidden transition, though not one that parity forbids."]}, "run_times": {"this_property": ["HSE06 single point with band energies (20 atoms, 18 k-points, bands at 6 k-points, spin-polarised): 5.3 min on 32 vCPUs (Intel Xeon).", "r²SCAN+rVV10 single point with independent-particle optics, 2 runs (20 atoms, 180 k-points, spin-polarised): 1.7 min (1 k-point for the optics, 41 empty bands) and 46 min (111 empty bands) on 16 vCPUs.", "Together these used 16 vCPU-hours."]}}